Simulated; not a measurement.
{"formula": "Na2CdSnS4", "space_group": "I-4", "property": "electronic permittivity and Born charges", "method": {"name": "HSE06 perturbation theory, with the ions held, on the structure from r²SCAN+rVV10", "program": "dft", "known_error": "In our tests of HSE06 on 19 crystals without moments, the electronic permittivity was typically 2% from the measured one, and at worst 35% too low."}, "notes": ["The indices and the reflectance, at normal incidence, hold well below the gap and above the vibrations, and the polarisability is by Clausius and Mossotti's relation. A single permittivity is a mean over directions, and the single index and the reflectance follow from the mean electronic permittivity. The principal indices are listed lowest first, and the birefringence is their spread.", "Tensors have x along a and y in the plane of a and b, and a Born tensor is that of the atom at its site's listed position, with a row for each direction of the field. An element's sites are numbered in the structure's order.", "The structure's stability wasn't tested in HSE06.", "The values leave out spin–orbit coupling.", "The remaining notes are on the crystal's structure and ground state.", "The gap in r²SCAN+rVV10 is typically 20 to 30% too narrow, by our tests."], "values": {"electronic_permittivity": 4.11, "refractive_index": 2.03, "principal_refractive_indices": [2.018, 2.03, 2.03], "birefringence": 0.012, "reflectance_below_the_gap": 0.115, "electronic_polarisability_Å3_per_formula_unit": 25.1, "electronic_permittivity_tensor": [[4.12, 0, 0], [0, 4.12, 0], [0, 0, 4.07]], "born_charges_e": [{"site": "Na1", "mean": 1.07, "tensor": [[1.12, 0.16, 0], [-0.16, 1.12, 0], [0, 0, 0.98]]}, {"site": "Na2", "mean": 1.22, "tensor": [[1.32, -0.05, 0], [0.05, 1.32, 0], [0, 0, 1.01]]}, {"site": "Cd", "mean": 2.15, "tensor": [[2.17, -0.49, 0], [0.49, 2.17, 0], [0, 0, 2.1]]}, {"site": "Sn", "mean": 2.99, "tensor": [[2.98, 0.61, 0], [-0.61, 2.98, 0], [0, 0, 3.01]]}, {"site": "S", "mean": -1.86, "tensor": [[-1.73, 0.11, 0.1], [0.22, -2.07, -0.48], [0.18, -0.65, -1.77]]}]}, "structure": {"cell": {"a": 6.538, "c": 9.685}, "sites": [["Na", "2a", 0, 0, 0], ["Na", "2c", 0, 0.5, 0.25], ["Cd", "2b", 0, 0, 0.5], ["Sn", "2d", 0, 0.5, 0.75], ["S", "8g", 0.2122, 0.2657, 0.6243]], "relaxed_in": "r²SCAN+rVV10", "starting_structure": "a calculated one from the Materials Project"}, "ground_state": {"method": "r²SCAN+rVV10", "program": "dft", "energy_above_hull_meV_per_atom": 49, "magnetic_order": "none"}, "notes_on_the_results": {"notes": ["The remaining notes are on the crystal's structure and ground state.", "The crystal's relaxation began in space group C2 with 8 atoms in the primitive cell, and ended within 0.03 Å of the higher symmetry of space group I-4."]}, "run_times": {"this_property": ["HSE06 single point (8 atoms, 3×3×3 k-mesh): 15 s on 16 vCPUs (AMD EPYC).", "HSE06 DFPT permittivity and Born charges with their ground state (8 atoms, 3×3×3 k-mesh, further k-points of its own for the field's response): 83 s on 16 vCPUs (AMD EPYC).", "Together these used 26 vCPU-minutes."]}}